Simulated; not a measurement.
{"formula": "Li2CaMoF8", "space_group": "I-4", "property": "Bader charges", "method": {"name": "r²SCAN+U (U = 2.7 eV on Mo), with Bader's analysis of the density", "program": "our DFT code", "known_error": "In our tests on over 100 crystals, our DFT code's and VASP's mean charges of an element differed by 0.01 e in the median, and by about 0.3 e at most, in perchlorates, where our DFT code's match a calculation with all the electrons."}, "notes": ["A Bader charge is not an oxidation state: in a salt it's usually smaller, and in an alloy it also counts how the atoms share the space.", "Our own script averages the atoms' charges, and gives any maximum of the density on a bond between two like atoms of a non-metal or metalloid to those atoms.", "The remaining notes are on the crystal's structure and ground state.", "The gap in r²SCAN+U may be too narrow, but a U on Mo or W can also open a gap in a crystal that is really a metal.", "r²SCAN+U can choose the wrong magnetic order, or give one to a crystal that really has none."], "caution": "The crystal's structure or ground state is in some doubt; see the notes after the results.", "values": {"mean_charges_e": {"Li": 0.92, "Ca": 1.69, "Mo": 2.65, "F": -0.77}, "mean_basin_volumes_Å3": {"Li": 3.2, "Ca": 10.8, "Mo": 10.0, "F": 13.2}}, "structure": {"cell": {"a": 5.05, "c": 10.415}, "sites": [["Li", "2a", 0, 0, 0], ["Li", "2c", 0, 0.5, 0.25], ["Ca", "2b", 0, 0, 0.5], ["Mo", "2d", 0, 0.5, 0.75], ["F", "8g", 0.1688, 0.269, 0.8974], ["F", "8g", 0.2046, 0.777, 0.334]], "relaxed_in": "r²SCAN+U (U = 2.7 eV on Mo)", "starting_structure": "a calculated one from the Alexandria database"}, "ground_state": {"method": "r²SCAN+U", "program": "our DFT code", "energy_above_hull_meV_per_atom": 31, "magnetic_order": "ferromagnetic", "kind_of_order_is_decided_in_this_method": false}, "notes_on_the_results": {"notes": ["The remaining notes are on the crystal's structure and ground state.", "The magnetic order is undecided, since the lowest states are too close to rank with confidence.", "The gap depends on the order: in r²SCAN+U and on the same k-points, another state, with opposed spins and no net moment, has a gap that is 0.23 eV wider."]}, "run_times": {"this_property": ["Our DFT code, r²SCAN+U single point with Bader charges (12 atoms, 288 k-points, spin-polarised): 57 s on 4 vCPUs (Intel Xeon)."]}}